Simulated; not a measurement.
{"formula": "YRuAl3", "space_group": "Pm-3m", "property": "optical response and colour of a metal", "method": {"name": "r²SCAN", "program": "dft", "known_error": "In our tests on 21 metals, its reflectance near 633 nm missed the measured one by 4 percentage points in the median, but by 19 to 28 in copper, TiN and AuAl₂, and in an earlier test by 38 in VN."}, "notes": ["The spectrum is that of independent particles, without local fields or spin–orbit coupling. The free electrons' damping isn't calculated, but taken as 0.1 eV. The transitions between bands are smeared by 0.1 eV, and their lifetimes, which would smooth peaks and dips, are left out.", "A reflectance is a flat surface's at normal incidence, and the colour is that of its mirror reflection in daylight. They and ε are means over polarisations. The film is free-standing and has that mean ε, and the sunlight is AM1.5G. The sphere is far smaller than the wavelength, and a value for a range is a mean over photon energy.", "The lowest plasmon is taken as the first energy at which ε₁ rises through zero with an ε₂ under 2, or under 5 if that zero is sharp. The strongest peak of energy loss can lie far higher. Over 8 eV ε₁ often grazes zero, so the plasmon can be many eV wide, and another zero could have counted. Its energy hasn't been tested against measurement."], "structure": {"cell": {"a": 6.411}, "sites": [["Y", "3c", 0, 0.5, 0.5], ["Ru", "3d", 0.5, 0, 0], ["Al", "1b", 0.5, 0.5, 0.5], ["Al", "8g", 0.2089, 0.2089, 0.2089]], "relaxed_in": "r²SCAN", "starting_structure": "a calculated one from the Alexandria database"}, "values": {"unscreened_plasma_energy_of_free_electrons_eV": 3.76, "lowest_plasmon_eV": 16.77, "interband_onset_eV": null, "reflectance_percent": {"450 nm": 47, "550 nm": 48, "633 nm": 49, "650 nm": 51}, "permittivity_at_633_nm": {"ε1": 3.8, "ε2": 18}, "interband_ε2": {"0.5 eV": 26, "0.75 eV": 14, "1 eV": 7.5, "1.25 eV": 13, "1.5 eV": 20, "2 eV": 18, "3 eV": 13, "5 eV": 12}, "colour_CIELAB": {"L*": 75, "a*": -1, "b*": 2, "C*": 2}, "sunlight_absorbed_by_an_opaque_piece_percent": 50, "daylight_through_a_10_nm_film_percent": 25, "absorption_of_a_small_sphere_in_water_um2_per_um3": {"400 to 700 nm": 15, "700 to 1350 nm": 5.2}, "mean_interband_ε2_from_800_to_2500_nm": 15}, "ground_state": {"method": "r²SCAN", "program": "dft", "energy_above_hull_meV_per_atom": 67, "magnetic_order": "none"}, "notes_on_the_results": {"notes": ["The mean ε₁ first rises through zero at 0.97 eV, but with an ε₂ of 9.4 that is too damped to count as a plasmon. The lowest zero that is sharp, or has little loss, is the plasmon at 16.77 eV.", "Up to 8 eV, the mean ε₂ of the transitions between bands has local peaks of 26 at 1.7 eV and 14 at 4.3 eV. It is already over 1 at 0.3 eV, the lowest energy that is looked at, so no onset is given. A clear window, in which it stays under 1 just above the plasmon, is looked for only where the plasmon lies under 5 eV.", "Between 0.5 and 5 eV, a small sphere of it in water absorbs with its most prominent peak at 0.95 eV, where its cross-section for each volume is 10 μm² per μm³ and ε is −1.3 + 9.7i. By 5 eV that cross-section has risen further, to 44. The sphere's plasmon needs ε₁ near −3.5 and a small ε₂."]}, "run_times": {"this_property": ["r²SCAN single point with independent-particle optics (15 atoms, 256 k-points, 164 bands, k·p interpolation between the k-points): 50 s on 4 vCPUs (Intel Xeon)."]}}